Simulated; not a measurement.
{"what": "The least recoil energy that knocks TiF off a surface, as in sputtering and in the ion step of plasma atomic layer etching", "surface": "fluorinated anatase TiO₂(101), with 5.2 terminal F and 5.2 bridging F per nm²", "kick": "It's given to the group TiF, led by its Ti, along the outward normal. All its atoms get the same velocity, whereas a real collision usually hits one. Of a recoil of the Ti alone, only 72% would be the motion of the group as a whole, so its threshold could be quite different.", "series": "Other records change the material, its ending, the modifier, its coverage, the kicked atoms or the angle.", "method": "Born–Oppenheimer molecular dynamics in plane-wave PAW DFT, with r²SCAN in VASP, a cutoff of 400 eV and no dipole correction. It has Γ alone, Gaussian smearing of 0.08 eV, whose free energy it follows, and the PAW files F, O and Ti_pv.", "search": "The kicked atoms are given one common velocity, and the rest start still, at 0 K. Velocity Verlet moves them on VASP's forces, with no thermostat and a time step that keeps each move under about 0.1 Å. As bonds stretch, the electrons are solved again from spin-polarised starts, and a lower state is taken. A trial near the threshold then goes back to about where that state became the lower. The energy that it still gains is added to the outward motion of the kicked atoms and their ligands. A trial ends once the leading atom has turned back, or has come clear, with whatever it carries, by 2.5 Å more than the covalent radii's sum and at least 4 Å, or by 0.8 Å less once it's over the whole slab and pulled by under 0.2 eV/Å. One that does neither in 1.6 ps or 700 steps, or that nears the slab's next image, counts as not leaving. One that is clear counts as leaving if it has energy to spare. That is its kinetic energy along the normal, less the binding that remains and the numerical drift of the total energy, of which a hot molecule, or one with atoms that weren't kicked, is charged only its rise's share. The binding comes from the slab and the fragment calculated apart, each neutral and as it stands. Kicks are tried until one that takes it off and one that doesn't lie within 6%. That assumes that a stronger kick never does less, which can fail where the atom runs into others or can take them with it. Where that seemed likely, a weaker kick was tried too.", "limits": "This is one site and one direction, and counts only the first flight. What leaves is taken to be neutral, and the electrons stay in their lowest state that was found. Their total spin is free to change, which a real flight may be too quick for, and would then cost more. There are no vibrations, which would spread the threshold, and no spin–orbit coupling, which would lower it for a heavy open-shell atom. It isn't the ion energy at which sputtering begins, since an ion passes on only part of its energy, and that has to be turned outwards.", "check_against_measurements": "Three thresholds in r²SCAN were checked against electron-beam damage. A threshold's largest part is the energy to free an atom, which was checked by 24 elements' cohesive energies, without zero-point or spin–orbit terms. In r²SCAN those are a mean of 0.36 eV (6%) off, and the differences between elements 0.51 eV (25%), of which 94% have the right sign. The three thresholds meet the marks that were set beforehand, and those differences miss theirs, of 20%. Neither check has a surface of this sort, so it's unchecked.", "slab": "Ti₄₈F₂₄O₈₄, over 116 Å². The slab was cut from the bulk crystal, with 4 corrugated layers, of which the lowest is held. Some of the top layer's O were each exchanged for two F, at places that were sought with the learned potential PET-MAD and ranked in r²SCAN+rVV10. Its back has the same ending, which is held too. Its lattice is r²SCAN+rVV10's, from our DFT code. Its free atoms were relaxed in r²SCAN in VASP, to a largest force of 0.04 eV/Å.", "threshold_in_r²SCAN": {"eV": 19.0, "between_eV": [18.95, 19.39], "found": "where the spare energy vanishes, by interpolation", "the_Ti_leaves_just_above_it_as": "TiF₂"}, "the_kicked_atoms": {"about": "In r²SCAN, before the kick. Bonds are judged by distance, up to 1.25 times the covalent radii's sum, but none is counted between a compound's cations, and only one for an H on a non-metal. Bader's charges scatter by about 0.1 e between like atoms.", "kicked_mass_Da": 66.9, "depth_of_the_Ti_under_the_highest_atom_Å": 1.7, "bonds_to_the_rest_Å": {"Ti–O": [1.94, 1.94, 1.97, 2.09], "Ti–F": [1.99]}, "bonds_within_the_group_Å": {"Ti–F": [1.76]}, "Bader_charges_e": {"the_kicked_Ti": 2.34, "the_whole_group": 1.79, "mean_of_the_atoms_that_hold_it": {"F": -0.68, "O": -1.14}}, "the_slab's_gap_on_these_k_points_eV": 2.89}, "frozen_removal_energy": {"about": "The energy to take the kicked atoms far away with every atom frozen, theirs and the slab's, as single points on the r²SCAN structure. The slab and the free atoms are each neutral, and each the lowest that a few starting spins led to. The other methods start from r²SCAN's electronic states, and only rVV10 has long-range dispersion. Nothing relaxes, so it's more than a desorption energy.", "eV": {"r²SCAN": 17.61, "r²SCAN+rVV10": 17.9, "PBEsol": 17.65, "RPBE": 15.82, "HSE06": 17.39}, "the_methods": "agree that it costs energy", "spread_eV": 2.08, "spread_%_of_r²SCAN's": 11.8, "moments_in_r²SCAN_μB": {"free TiF": 3, "the slab that is left": 3.0}}, "trials_in_r²SCAN": [{"kick_eV": 17.96, "outcome": "the Ti turned back", "after_fs": 213, "steps_calculated": 100, "highest_rise_of_the_group's_centre_Å": 2.96, "gained_by_changes_of_spin_state_eV": 0.03, "drift_of_the_total_energy_%_of_the_kick": 2.8}, {"kick_eV": 18.95, "outcome": "TiF₂ comes clear, but would fall back", "after_fs": 137, "steps_calculated": 68, "highest_rise_of_the_group's_centre_Å": 4.84, "kinetic_energy_along_the_normal_eV": 2.31, "binding_that_remains_eV": 2.29, "spare_eV": -0.02, "gained_by_changes_of_spin_state_eV": 0.01, "drift_of_the_total_energy_%_of_the_kick": 0.3}, {"kick_eV": 19.39, "outcome": "TiF₂ leaves", "after_fs": 125, "steps_calculated": 65, "highest_rise_of_the_group's_centre_Å": 4.8, "kinetic_energy_along_the_normal_eV": 2.97, "binding_that_remains_eV": 2.16, "spare_eV": 0.8, "drift_of_the_total_energy_%_of_the_kick": 0.1}, {"kick_eV": 21.17, "outcome": "TiF₂ leaves", "after_fs": 110, "steps_calculated": 66, "highest_rise_of_the_group's_centre_Å": 5.0, "kinetic_energy_along_the_normal_eV": 5.0, "binding_that_remains_eV": 2.25, "spare_eV": 2.77, "gained_by_changes_of_spin_state_eV": 0.01, "drift_of_the_total_energy_%_of_the_kick": -0.1}, {"kick_eV": 24.95, "outcome": "TiF₂ leaves", "after_fs": 87, "steps_calculated": 62, "highest_rise_of_the_group's_centre_Å": 5.03, "kinetic_energy_along_the_normal_eV": 9.02, "binding_that_remains_eV": 1.53, "spare_eV": 7.43, "gained_by_changes_of_spin_state_eV": 0.02, "drift_of_the_total_energy_%_of_the_kick": 0.3}], "the_slowest_flight_that_left": {"about": "In r²SCAN, after the kick of 19.39 eV. The rise, the kinetic energy and the pull are along the normal, for the centre of mass of the kicked atoms with any ligands that hung on them, less any that have broken away. Their moment is that within the PAW spheres, which hold only part of it.", "columns": ["fs", "rise_Å", "kinetic_energy_eV", "the_cell's_potential_energy_eV", "pull_back_eV_per_Å", "moment_μB"], "rows": [[7.27, 0.54, 17.94, 1.39, 4.88, 0.0], [14.87, 1.06, 14.73, 3.92, 7.1, 0.0], [23.14, 1.56, 10.87, 6.57, 8.16, 0.0], [32.84, 2.05, 7.18, 8.93, 6.48, 0.74], [45.14, 2.55, 4.44, 10.49, 4.05, 0.9], [60.93, 3.08, 4.05, 12.03, 0.09, 0.93], [75.56, 3.56, 2.97, 12.53, 3.39, 0.97], [93.55, 4.02, 1.97, 12.8, -0.38, 0.94], [113.96, 4.53, 2.19, 13.29, 1.18, 0.93]], "hardest_pull_eV_per_Å": 8.32, "at_a_rise_of_Å": 1.81, "as_TiF₂_comes_clear": {"angle_from_the_normal_deg": 2, "kinetic_energy_of_its_sideways_motion_eV": 0.0, "kinetic_energy_of_its_rotation_and_vibration_eV": 0.14, "kinetic_energy_of_the_slab_eV": 2.48, "largest_move_of_an_atom_of_the_slab_Å": 0.91}}, "tests_of_the_method": {"The frozen removal energy in r²SCAN on a shifted 2×2 mesh": {"eV": 17.57, "difference_eV": -0.04, "difference_%": -0.2}}, "structure": {"about": "In Å, with atoms counted from 0.", "cell": [[11.325, 0.0, 0.0], [0.0, 10.247, 0.0], [0.0, 0.0, 29.0]], "symbols": ["F", "F", "F", "F", "F", "F", "F", "F", "F", "F", "F", "F", "Ti", "Ti", "Ti", "Ti", "Ti", "Ti", "O", "O", "O", "O", "O", "O", "O", "O", "O", "O", "O", "O", "Ti", "Ti", "Ti", "Ti", "Ti", "Ti", "O", "O", "O", "O", "O", "O", "O", "O", "O", "O", "O", "O", "Ti", "Ti", "Ti", "Ti", "Ti", "Ti", "O", "O", "O", "O", "O", "O", "O", "O", "O", "O", "O", "O", "Ti", "Ti", "Ti", "Ti", "Ti", "Ti", "O", "O", "O", "O", "O", "O", "O", "O", "O", "O", "O", "O", "Ti", "Ti", "Ti", "Ti", "Ti", "Ti", "O", "O", "O", "O", "O", "O", "O", "O", "O", "O", "O", "O", "Ti", "Ti", "Ti", "Ti", "Ti", "Ti", "O", "O", "O", "O", "O", "O", "O", "O", "O", "O", "O", "O", "Ti", "Ti", "Ti", "Ti", "Ti", "Ti", "O", "O", "O", "O", "O", "O", "O", "O", "O", "O", "O", "O", "Ti", "Ti", "Ti", "Ti", "Ti", "Ti", "F", "F", "F", "F", "F", "F", "F", "F", "F", "F", "F", "F"], "positions": [[11.314, 3.545, 2.0], [5.65, 8.667, 2.001], [9.429, 8.669, 2.001], [7.538, 3.544, 2.002], [3.767, 3.546, 2.002], [1.879, 8.669, 2.002], [11.317, 1.224, 3.089], [1.877, 6.347, 3.089], [9.429, 6.348, 3.089], [3.764, 1.224, 3.089], [5.652, 6.347, 3.089], [7.542, 1.224, 3.09], [11.317, 3.127, 3.695], [9.428, 8.251, 3.696], [5.652, 8.25, 3.696], [3.766, 3.128, 3.697], [7.542, 3.128, 3.697], [1.878, 8.25, 3.698], [1.878, 3.411, 3.979], [7.541, 8.535, 3.98], [9.428, 3.411, 3.98], [11.316, 8.536, 3.98], [5.653, 3.412, 3.982], [3.765, 8.535, 3.982], [5.653, 10.044, 4.493], [7.541, 4.922, 4.494], [11.316, 4.92, 4.494], [9.428, 10.045, 4.494], [3.765, 4.921, 4.495], [1.878, 10.044, 4.495], [3.766, 0.142, 4.724], [7.541, 0.141, 4.724], [11.317, 0.142, 4.724], [9.43, 5.266, 4.725], [5.654, 5.265, 4.725], [1.879, 5.265, 4.725], [3.767, 1.957, 5.402], [1.879, 7.081, 5.402], [11.316, 1.958, 5.403], [5.655, 7.081, 5.403], [9.43, 7.081, 5.403], [7.542, 1.957, 5.403], [11.318, 10.055, 6.586], [7.536, 10.055, 6.586], [3.771, 10.055, 6.586], [9.433, 4.931, 6.586], [1.873, 4.931, 6.586], [5.656, 4.932, 6.587], [11.318, 1.681, 7.28], [7.542, 1.681, 7.279], [3.766, 1.682, 7.279], [5.655, 6.805, 7.28], [9.429, 6.806, 7.28], [1.88, 6.805, 7.28], [5.654, 2.041, 7.47], [3.766, 7.159, 7.476], [11.317, 7.165, 7.47], [7.543, 7.16, 7.475], [9.429, 2.035, 7.477], [1.88, 2.036, 7.475], [1.881, 8.64, 8.062], [3.766, 3.516, 8.064], [7.544, 3.516, 8.062], [11.317, 3.513, 8.061], [9.429, 8.64, 8.064], [5.654, 8.636, 8.061], [3.766, 8.998, 8.254], [11.318, 8.997, 8.254], [7.541, 8.998, 8.256], [5.656, 3.873, 8.255], [9.429, 3.874, 8.255], [1.879, 3.873, 8.256], [7.532, 0.605, 8.937], [5.658, 5.73, 8.939], [3.774, 0.606, 8.937], [1.87, 5.729, 8.937], [9.436, 5.73, 8.937], [11.32, 0.606, 8.939], [7.536, 8.697, 10.146], [5.657, 3.573, 10.144], [9.434, 3.574, 10.145], [11.32, 8.696, 10.144], [3.771, 8.698, 10.145], [1.873, 3.573, 10.146], [5.655, 5.422, 10.822], [9.43, 5.424, 10.822], [1.879, 5.422, 10.822], [11.318, 0.298, 10.821], [7.542, 0.299, 10.821], [3.767, 0.3, 10.821], [1.88, 0.655, 11.03], [9.429, 0.655, 11.027], [7.543, 5.779, 11.03], [11.317, 5.779, 11.026], [3.767, 5.779, 11.027], [5.654, 0.656, 11.026], [5.654, 7.262, 11.608], [9.429, 7.266, 11.601], [11.317, 2.138, 11.608], [7.543, 2.141, 11.601], [3.767, 2.142, 11.601], [1.88, 7.265, 11.601], [5.655, 2.48, 11.815], [9.429, 2.484, 11.815], [1.879, 2.483, 11.818], [3.767, 7.608, 11.814], [11.318, 7.604, 11.815], [7.542, 7.607, 11.817], [1.873, 4.368, 12.492], [5.656, 4.361, 12.49], [9.434, 4.369, 12.492], [3.771, 9.493, 12.491], [11.318, 9.485, 12.49], [7.535, 9.492, 12.492], [9.423, 2.212, 13.689], [1.884, 2.212, 13.691], [11.319, 7.325, 13.691], [7.547, 7.336, 13.691], [5.655, 2.201, 13.691], [3.76, 7.336, 13.689], [5.655, 4.04, 14.334], [1.878, 4.05, 14.338], [9.429, 4.049, 14.337], [7.54, 9.175, 14.337], [11.318, 9.164, 14.334], [3.766, 9.173, 14.337], [5.653, 9.521, 14.584], [3.765, 4.373, 14.599], [9.427, 9.497, 14.599], [11.316, 4.398, 14.584], [7.545, 4.375, 14.599], [1.882, 9.499, 14.599], [3.761, 0.772, 15.145], [1.886, 5.897, 15.14], [7.548, 0.773, 15.14], [11.317, 0.771, 15.085], [9.424, 5.896, 15.145], [5.655, 5.896, 15.084], [5.653, 1.053, 15.433], [3.773, 6.174, 15.42], [11.316, 6.177, 15.433], [1.87, 1.052, 15.423], [9.436, 1.05, 15.421], [7.533, 6.176, 15.423], [11.321, 8.08, 16.003], [1.837, 2.956, 15.999], [3.812, 8.078, 15.996], [5.658, 2.956, 16.003], [9.475, 2.954, 15.997], [7.5, 8.08, 15.999], [5.662, 0.611, 17.134], [3.832, 5.735, 17.121], [11.325, 5.734, 17.134], [9.494, 0.611, 17.122], [1.82, 0.612, 17.125], [7.482, 5.737, 17.124]], "held_atoms": [0, 1, 2, 3, 4, 5, 6, 7, 8, 9, 10, 11, 12, 13, 14, 15, 16, 17, 18, 19, 20, 21, 22, 23, 24, 25, 26, 27, 28, 29, 30, 31, 32, 33, 34, 35, 36, 37, 38, 39, 40, 41], "kicked_atoms": [138, 150], "direction_of_the_kick": [0, 0, 1], "moves_of_over_0.2_Å_by_the_end_of_the_trial_at_19.39_eV": {"O 98": [0.02, -0.06, 0.27], "O 115": [0.21, 0.01, 0.11], "O 118": [-0.01, 0.18, -0.11], "Ti 123": [-0.12, -0.02, 0.26], "Ti 124": [0.05, 0.27, 0.07], "Ti 125": [0.09, -0.13, 0.27], "O 131": [-0.04, 0.27, 0.05], "O 132": [-0.15, -0.55, 0.7], "O 134": [0.19, -0.07, 0.84], "O 135": [0.08, 0.23, 0.1], "Ti 138": [-0.08, -0.33, 4.8], "Ti 141": [-0.15, 0.07, 0.41], "Ti 142": [0.01, 0.0, 0.5], "F 145": [0.09, 0.04, 0.26], "F 146": [-0.37, -0.18, 0.17], "F 147": [0.12, -0.63, 3.43], "F 148": [-0.26, 0.03, 0.34], "F 149": [0.34, -0.1, 0.14], "F 150": [0.01, 0.76, 4.81], "F 152": [0.0, 0.2, -0.12], "F 153": [0.66, 0.12, 0.55], "F 154": [-0.38, 0.01, 0.4]}}, "run_times": ["r²SCAN relaxation in VASP (156 atoms): 2,081 s on 32 vCPUs (Intel Xeon).", "single point in VASP (r²SCAN), 8 runs (153 to 156 atoms): 165 to 2,831 s each on 32 vCPUs (AMD EPYC, Intel Xeon).", "single points of a free atom or molecule in VASP, in several spin states (r²SCAN), 5 runs (2 to 3 atoms): 197 to 291 s each on 16 vCPUs (AMD EPYC, Intel Xeon).", "a leg of a r²SCAN trajectory in VASP, 31 runs (156 atoms): 1,509 to 13,306 s each on 32 vCPUs (AMD EPYC, Intel Xeon).", "single points in VASP (r²SCAN, r²SCAN+rVV10, PBEsol, RPBE), 2 runs (154 to 156 atoms): 282 to 1,219 s each on 32 vCPUs (AMD EPYC).", "single points of a free atom or molecule in VASP, in several spin states (r²SCAN, r²SCAN+rVV10, PBEsol, RPBE) (2 atoms): 259 s on 16 vCPUs (AMD EPYC).", "r²SCAN single point in VASP, with Bader's charges by critic2 (156 atoms): 208 s on 32 vCPUs (AMD EPYC).", "single points in VASP (r²SCAN, HSE06), 2 runs (154 to 156 atoms): 1,878 to 6,040 s each on 32 vCPUs (AMD EPYC, Intel Xeon).", "single points of a free atom or molecule in VASP, in several spin states (r²SCAN, HSE06) (2 atoms): 445 s on 16 vCPUs (AMD EPYC)."]}